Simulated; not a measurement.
{"formula": "RuSbTe", "space_group": "P2_1/c", "property": "point defect", "of": {"defect": "interstitial H"}, "method": {"name": "DD-RSH-CAM supercell at one k-point, with the atoms held where r²SCAN left them after a search in PBEsol, and corrected for its size", "program": "VASP 6.6.1, with our DFT code for the band gap and the permittivities, our DFT code for the step to the valence-band top, and pydefect 0.10.1 for the correction", "known_error": "Hydrogen's levels were 0.13 eV from measured ones on average in eight semiconductors. Any check of this hybrid's levels against measurement, here or in the notes, used r²SCAN's step from the supercell's highest filled level to the valence-band top. None was repeated with the hybrid's own step, which is used here. That step is calculated in our DFT code, and is taken to be the same in VASP."}, "notes": ["Charges from +1 to −1 were calculated, in a supercell of 48 atoms whose images lie 9.8 Å apart. There, at one mean-value k-point, away from Γ, VASP relaxed 13 defect structures with PBEsol, and then, with r²SCAN, the best at each charge that the defect held. A relaxation stops, often at its first step in the second functional, once it is predicted to gain under 4 meV more in the first or 8 meV in the second, and that gain is counted. One that runs out of steps may have up to 50 meV left. The size correction (after Kumagai and Oba) uses a static permittivity of 30 to 31 by axis.", "Only its likeliest places were calculated, so a lower one may have been missed. Only the nearest neighbours are listed, so longer bonds may be left out."], "caution": "Some of these results are doubtful; see the notes after them.", "structure": {"cell": {"a": 6.648, "b": 6.565, "c": 6.712, "beta": 113.97}, "sites": [["Ru", "4e", 0.2233, 0.0003, 0.2062], ["Sb", "4e", 0.3591, 0.1396, 0.618], ["Te", "4e", 0.1538, 0.635, 0.3201]], "relaxed_in": "r²SCAN", "starting_structure": "a calculated one from the Materials Project"}, "values": {"host_band_gap_eV": 0.88, "stable_charges": [1, 0], "transition_levels": [{"charges": "+1/0", "above_valence_band_eV": null, "below_conduction_band_eV": null}]}, "ground_state": {"method": "r²SCAN", "program": "our DFT code", "energy_above_hull_meV_per_atom": 18, "magnetic_order": "none"}, "notes_on_the_results": {"notes": ["VASP then ran DD-RSH-CAM on two of the defect's structures and on the perfect cell, with the atoms held. Those are the states that were stable in r²SCAN or might become so, and the hybrid hasn't tested any other charge. The valence-band top is the perfect cell's highest level, moved by DD-RSH-CAM's own step from its k-point to the true top, and the gap of 0.9 eV is DD-RSH-CAM's by our DFT code. These values leave out spin–orbit coupling, which hardly changes the ground state's gap. The step from the perfect cell's highest filled level to the valence-band top is 0.28 eV, by two DD-RSH-CAM runs in our DFT code on r²SCAN's structures: the perfect supercell at its one k-point, and the crystal's own cell on a k-mesh. Having only one k-point shifts that level, usually downwards through the exact exchange, and counting the step from it cancels that error. DD-RSH-CAM's share of exact exchange falls from 100% at short range to 5% at long range, which is the inverse of the crystal's electronic permittivity, and is half way between at 0.4 Å. Where a band edge is made of d levels whose shell isn't full, DD-RSH-CAM's gap can be far too wide: by 1 to 3 eV in the monoxides from MnO to NiO (Liu et al., 2020, J. Phys.: Condens. Matter 32, 015502). In our tests it is 0.7 eV too wide in TiO₂, whose shell is empty, and in LiCoO₂, whose cobalt has no moment, it is 6.5 eV where HSE06 gives 4.2.", "A carrier that is widely spread in r²SCAN isn't shown to be localised in the hybrid. In so small a cell its exchange with itself and the size correction then make its level too deep, so that isn't settled.", "As the Fermi level rises through the gap, the defect's charge goes from +1 to 0. (+1/0) isn't settled, and came out 0.56 eV above the valence-band top and 0.33 eV below the conduction-band bottom. No negative state was found to be stable in the gap.", "Counting from the valence-band top, the study from r²SCAN's energies, in HSE06's gap of 1.1 eV, has (+1/0) not settled.", "At a charge of +1, it has 1 Ru at 1.60 Å. At a charge of 0, with one unpaired electron and 31% of the atoms' spin on one Ru, it has 1 Ru at 1.59 Å.", "Not every starting structure settled in the search for a distortion that traps an electron at a charge of +1, so a lower state at a charge of 0 may have been missed.", "The remaining notes are on the crystal's structure and ground state.", "The crystal lies 18 meV per atom above another structure of this formula, one from our own calculations in space group P2_1/c too but with its atoms arranged differently.", "Without spin–orbit coupling, a narrow gap in r²SCAN of a compound of Sb, Te, Hg or Tl can be too wide as well as too narrow."]}, "run_times": {"this_property": ["Our DFT code, r²SCAN DFPT permittivity and Born charges with their ground state (12 atoms, 96 k-points, further k-points of its own for the field's response): 2.4 min on 16 vCPUs (AMD EPYC).", "Our DFT code, RPA@r²SCAN dielectric matrix at one q-point with its ground state (12 atoms, 4 k-points, 1,117 empty bands, 150 eV screening cutoff): 46 s on 16 vCPUs (AMD EPYC).", "Our DFT code, DD-RSH-CAM single point, 2 runs (12 atoms, 64 k-points): 4.2 to 4.8 min each on 16 vCPUs (AMD EPYC).", "Our DFT code, DD-RSH-CAM's screened stand-in single point with band energies (12 atoms, 64 k-points, bands at 4 k-points): 4.4 min on 16 vCPUs (Intel Xeon).", "Our DFT code, r²SCAN single point (12 atoms, 32 k-points): 10 s on 4 vCPUs (AMD EPYC).", "Our DFT code, HSE06 single point with band energies (12 atoms, 64 k-points, bands at 4 k-points): 3.8 min on 16 vCPUs (AMD EPYC).", "Our DFT code, HSE06 single point (12 atoms, 64 k-points): 2.6 min on 16 vCPUs (AMD EPYC).", "Our DFT code, r²SCAN single point with band energies (12 atoms, 72 k-points, bands at 4 k-points): 14 s on 4 vCPUs (AMD EPYC).", "Our DFT code, r²SCAN DFPT Γ-point phonons, permittivity and Born charges with their ground state (12 atoms, 96 k-points, further k-points of its own for the field's response): 2.8 min on 16 vCPUs (AMD EPYC).", "pydefect, finite-size charge corrections, 14 runs: 2 to 3 s each on 4 vCPUs, summing to 30 s.", "Our DFT code, DD-RSH-CAM single point of the perfect supercell for the step to the valence-band top (48 atoms, 1 k-point): 16 s on 16 vCPUs (Intel Xeon).", "Our DFT code, DD-RSH-CAM single point with band edges for the step to the valence-band top (12 atoms, 64 k-points): 23 s on 16 vCPUs (Intel Xeon).", "Its runs, timed or not, include those on the perfect crystal, and the semilocal search for the defect's structures."]}}